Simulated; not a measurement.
{"formula": "C19H20Ru", "space_group": "P-1", "property": "relaxed structure and formation energy", "method": {"name": "r²SCAN+rVV10", "program": "dft", "known_error": "On molecular and organic crystals with hydrogen in our tests, none with a Hubbard U, it put 14 formation energies 0.1 eV per atom below their measured enthalpies, and made volumes 5% too small, on average. Its competing phases and elements may have used any of our builds. Put on one zero, their energies agreed within 0.13 meV per atom in nine of ten, but about one magnetic run in fifty ended in another state."}, "notes": ["The hull is built from a list of measured and predicted phases of these elements, in the same method. Most of those were relaxed by a learned potential and then loosely by DFT, which in a few left the potential's cell as it was.", "In our tests the cohesive energies of 22 transition metals missed by 0.4 eV per atom on average, and a compound carries its elements' errors in proportion.", "The formation energy leaves out zero-point energy, which matters with so much hydrogen.", "The cohesive energy is relative to free atoms, and not to free molecules.", "An organic compound can lie far above the hull and still keep, since its bonds change only over high barriers.", "The groups are judged by their atoms' distances, and leave out bonds to metals.", "A label such as C1 counts that element's sites, in the structure's order.", "The formation energy is relative to hcp Ru, graphite and H₂ molecules.", "Our list of phases has no other structure of this formula, so none was compared.", "In a crystal of molecules, the gap in r²SCAN+rVV10 was typically 35 to 45% narrower than by G₀W₀ in our tests."], "values": {"formation_energy_eV_per_atom": 0.0, "energy_above_hull_meV_per_atom": 161, "cohesive_energy_eV_per_atom": 5.0, "band_gap_eV": 2.36, "gap_is_direct": false, "least_direct_gap_eV": 2.38, "density_g_per_cm3": 1.72, "volume_Å3_per_atom": 8.43, "magnetic_order": "none", "covalent_groups_of_non_metals_per_formula_unit": {"C10H8": 1, "C9H12": 1}, "dimensions_of_bonding": 0, "is_polar": false, "nearest_neighbours_Å": {"C–H": 1.08, "C–C": 1.37, "Ru–C": 2.12}, "neighbours": {"Ru": "10 C at 2.12 to 2.36 Å [3 more C at 2.96 to 3.05 Å]", "C1, C2, C4, C6, C7, C9, C12 and C18": "1 H at 1.08 to 1.09 Å, 2 C at 1.41 to 1.53 Å (C–C–C 119 to 123°) and 1 Ru at 2.12 to 2.28 Å", "C3, C8 and C19": "2 H at 1.09 to 1.10 Å (107 to 108° apart) and 2 C at 1.51 to 1.53 Å (C–C–C 106 to 108°)", "C5 and C13": "1 H at 1.10 Å and 3 C at 1.53 Å", "C10, C14, C15 and C16": "1 H at 1.08 to 1.09 Å and 2 C at 1.37 to 1.42 Å (C–C–C 120 to 121°)", "C11 and C17": "3 C at 1.42 to 1.44 Å and 1 Ru at 2.34 to 2.36 Å", "H1, H2, H3, H4, H5, H6, H7, H8, H9, H10, H11, H12, H13, H14, H15, H16, H17, H18, H19 and H20": "1 C at 1.08 to 1.10 Å"}, "lowest_mixture_of_other_formulas": [{"formula": "CH4", "space_group": "I-43m", "share_of_atoms": 0.625, "formation_energy_eV_per_atom": -0.258, "structure_is_from": "the Materials Project"}, {"formula": "C", "share_of_atoms": 0.35}, {"formula": "Ru", "share_of_atoms": 0.025}], "energy_above_that_mixture_meV_per_atom": 161}, "structure": {"cell": {"a": 7.247, "b": 9.974, "c": 10.543, "alpha": 109.13, "beta": 93.66, "gamma": 107.75}, "sites": [["Ru", "2i", 0.2387, 0.0573, 0.2934], ["C", "2i", 0.0279, 0.1769, 0.376], ["C", "2i", 0.0343, 0.8885, 0.1166], ["C", "2i", 0.0431, 0.2577, 0.8589], ["C", "2i", 0.1231, 0.2357, 0.2826], ["C", "2i", 0.1381, 0.7141, 0.1925], ["C", "2i", 0.1409, 0.174, 0.4882], ["C", "2i", 0.2242, 0.9349, 0.0815], ["C", "2i", 0.2522, 0.6875, 0.0749], ["C", "2i", 0.2611, 0.8558, 0.3149], ["C", "2i", 0.2539, 0.565, 0.6424], ["C", "2i", 0.3324, 0.312, 0.3096], ["C", "2i", 0.3478, 0.2269, 0.5044], ["C", "2i", 0.3581, 0.8401, 0.0636], ["C", "2i", 0.3442, 0.6349, 0.559], ["C", "2i", 0.3673, 0.5532, 0.7492], ["C", "2i", 0.4307, 0.3852, 0.226], ["C", "2i", 0.4476, 0.3043, 0.4214], ["C", "2i", 0.4498, 0.9529, 0.3102], ["C", "2i", 0.4656, 0.0756, 0.8193], ["H", "2i", 0.0361, 0.2312, 0.1925], ["H", "2i", 0.0754, 0.0697, 0.9157], ["H", "2i", 0.0692, 0.1256, 0.5582], ["H", "2i", 0.0953, 0.6153, 0.2231], ["H", "2i", 0.1314, 0.8713, 0.6424], ["H", "2i", 0.1313, 0.353, 0.9521], ["H", "2i", 0.1393, 0.2469, 0.7831], ["H", "2i", 0.0943, 0.518, 0.6257], ["H", "2i", 0.1486, 0.6095, -0.0194], ["H", "2i", 0.2519, 1.0132, 0.0276], ["H", "2i", 0.233, 0.8516, 0.414], ["H", "2i", 0.2584, 0.6436, 0.4757], ["H", "2i", 0.2942, 0.4966, 0.8134], ["H", "2i", 0.3434, 0.3911, 0.1418], ["H", "2i", 0.3607, 0.6359, 0.0918], ["H", "2i", 0.4063, 0.8234, 0.9649], ["H", "2i", 0.3666, 0.141, 0.8232], ["H", "2i", 0.3785, 0.9675, 0.8257], ["H", "2i", 0.436, 0.2175, 0.5859], ["H", "2i", 0.4448, 0.9844, 0.5944]], "relaxed_in": "r²SCAN+rVV10", "before_relaxation": {"source": "a measured one from the Crystallography Open Database", "space_group": "P-1", "cell": {"a": 7.349, "b": 9.997, "c": 10.881, "alpha": 108.64, "beta": 94.82, "gamma": 106.72}, "sites": [["Ru", "2i", 0.2357, 0.0575, 0.2916], ["C", "2i", 0.0286, 0.1756, 0.3707], ["C", "2i", 0.0314, 0.8874, 0.1222], ["C", "2i", 0.0393, 0.2572, 0.8503], ["C", "2i", 0.1168, 0.2324, 0.2793], ["C", "2i", 0.1413, 0.7161, 0.199], ["C", "2i", 0.1429, 0.1744, 0.4789], ["C", "2i", 0.2132, 0.9321, 0.0864], ["C", "2i", 0.2528, 0.6891, 0.0831], ["C", "2i", 0.2654, 0.8582, 0.3165], ["C", "2i", 0.271, 0.5699, 0.6486], ["C", "2i", 0.3221, 0.3057, 0.3031], ["C", "2i", 0.3446, 0.2268, 0.4941], ["C", "2i", 0.3475, 0.8389, 0.0696], ["C", "2i", 0.3556, 0.6366, 0.5685], ["C", "2i", 0.3857, 0.5616, 0.7538], ["C", "2i", 0.417, 0.3775, 0.2202], ["C", "2i", 0.4386, 0.3016, 0.4116], ["C", "2i", 0.4459, 0.9511, 0.3079], ["C", "2i", 0.4751, 0.0766, 0.8196], ["H", "2i", 0.0353, 0.2171, 0.1944], ["H", "2i", 0.0716, 0.0822, 0.9162], ["H", "2i", 0.082, 0.1157, 0.5327], ["H", "2i", 0.1062, 0.6272, 0.2269], ["H", "2i", 0.1135, 0.8813, 0.6515], ["H", "2i", 0.1158, 0.3415, 0.932], ["H", "2i", 0.1214, 0.247, 0.7826], ["H", "2i", 0.1339, 0.5285, 0.6339], ["H", "2i", 0.1622, 0.6184, 0], ["H", "2i", 0.2204, 0.9914, 0.0272], ["H", "2i", 0.255, 0.8528, 0.406], ["H", "2i", 0.2772, 0.6426, 0.4978], ["H", "2i", 0.3245, 0.5124, 0.8084], ["H", "2i", 0.3429, 0.3828, 0.1471], ["H", "2i", 0.3526, 0.6457, 0.1015], ["H", "2i", 0.3872, 0.8231, 0.9818], ["H", "2i", 0.3888, 0.1371, 0.8224], ["H", "2i", 0.4013, 0.9806, 0.8272], ["H", "2i", 0.4253, 0.207, 0.5605], ["H", "2i", 0.4545, 0.9994, 0.6085]]}}, "measured": ["Measured at 200 K: a = 7.349 Å, b = 9.997 Å, c = 10.881 Å, α = 108.64°, β = 94.82° and γ = 106.72° (Hiroi et al., Organic Letters, 2013; COD 1512065). The relaxed volume is 5.3% smaller. In the measured cell, the relaxed fractional coordinates put every atom but H within 0.14 Å of its measured place, and every H within 0.30 Å. A measured place of H is often rough, above all where it was found with X-rays, which hardly see H and put it too near the atom that it is bonded to."], "notes_on_the_results": {"notes": ["DFT reaches this structure both by itself and after a learned potential has taken the relaxation's first steps. No distortion of lower symmetry was looked for, except any that an order of spins or orbitals brings, so the crystal may be unstable against one.", "Its volume ends 5% smaller than in the measured structure from which it began. The calculation leaves out thermal and zero-point expansion.", "The strongest bonds, judged by their lengths, form separate RuC₁₉H₂₀ groups, and the shortest contact between those is H–H at 2.01 Å. Between atoms other than H it is C–C at 3.38 Å.", "No moments survive from a start with parallel spins.", "The band gap is indirect, from the zone-boundary point k = (0.5, 0, −0.5) to a point near k = (0.54, −0.4, 0.08). The least direct gap lies at a point near k = (−0.46, 0.23, 0.36). Here k is in the reciprocal axes of the conventional cell."]}, "run_times": {"relaxation_and_ground_state": ["The learned potential PET-MAD, first guess at the structure, which DFT may not use (80 atoms): 40 s on 4 vCPUs (Intel Xeon).", "r²SCAN+rVV10 single point, 2 runs (80 atoms, 18 k-points, spin-polarised): 21 to 32 s each on 16 vCPUs.", "r²SCAN+rVV10 relaxation, 5 runs (80 atoms): from 13 s (12 k-points, 6 steps) to 48 s (72 k-points, 2 steps) on 16 vCPUs, summing to 2.7 min.", "r²SCAN+rVV10 single point with band energies, 3 runs (80 atoms, 16 k-points): from 10 s (bands at 15 k-points) to 45 s (bands at 60 k-points) on 16 vCPUs, summing to 98 s.", "Together these used 87 vCPU-minutes."]}}